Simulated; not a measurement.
{"formula": "Y2BiPaO8", "space_group": "P2/m", "property": "electric field gradients and quadrupole couplings", "method": {"name": "r²SCAN", "program": "dft", "known_error": "In our tests on 74 crystals, 83 quadrupole couplings of various elements lay typically 10% from the measured ones, and within 25% four times in five, though small ones can be far off."}, "notes": ["The gradients are for atoms at rest. Vzz is the tensor's principal value of largest size. A coupling is the size of eQVzz/h, for the isotope's tabulated quadrupole moment Q (Stone, IAEA, INDC(NDS)-0833, 2021, and for Bi arXiv:2503.19488). A site's number counts its element's sites in the structure's order. The gradients are calculated with harder PAW data than usual, which can change the gradients at elements other than Bi by about a tenth.", "Spin–orbit coupling is left out, which can move the gradients at and beside Bi and Pa. In our tests it moved some heavy elements' by next to nothing, and Bi's in Bi₂Se₃ by over half.", "The remaining notes are on the crystal's structure and ground state.", "Few compounds of Pa have been made, so a missing competing phase is likelier than usual.", "Where empty 5f levels set the gap, that in r²SCAN can be far narrower than a hybrid functional's, and we haven't tested it against measurement."], "caution": "Some of these results are doubtful; see the notes after them.", "values": {"sites": {"Y": {"Vzz_1e21_V_per_m2": 4.99, "asymmetry": 0.35}, "Bi": {"Vzz_1e21_V_per_m2": 49.4, "asymmetry": 0.87, "Vzz_axis": "at 83° to its shortest bond (to O)", "isotope": "209Bi", "quadrupole_coupling_size_MHz": 504, "highest_NQR_line_MHz": 78.7}, "Pa": {"Vzz_1e21_V_per_m2": 37.8, "asymmetry": 0.39}, "O1": {"Vzz_1e21_V_per_m2": -1.45, "asymmetry": 0.26, "isotope": "17O", "quadrupole_coupling_size_MHz": 0.898, "highest_NQR_line_MHz": 0.266}, "O2": {"Vzz_1e21_V_per_m2": 9.43, "asymmetry": 0.82, "isotope": "17O", "quadrupole_coupling_size_MHz": 5.84, "highest_NQR_line_MHz": 1.59}, "O3": {"Vzz_1e21_V_per_m2": 12.7, "asymmetry": 0.2, "isotope": "17O", "quadrupole_coupling_size_MHz": 7.88, "highest_NQR_line_MHz": 2.34}, "O4": {"Vzz_1e21_V_per_m2": -1.8, "asymmetry": 0.71, "isotope": "17O", "quadrupole_coupling_size_MHz": 1.11, "highest_NQR_line_MHz": 0.309}}}, "structure": {"cell": {"a": 5.384, "b": 3.708, "c": 7.822, "beta": 94.84}, "sites": [["Y", "2m", 0.497, 0, 0.2517], ["Bi", "1b", 0, 0.5, 0], ["Pa", "1f", 0, 0.5, 0.5], ["O", "2m", 0.2399, 0, 0.4814], ["O", "2m", 0.238, 0, 0.9786], ["O", "2n", 0.216, 0.5, 0.2321], ["O", "2n", 0.2677, 0.5, 0.7244]], "relaxed_in": "r²SCAN", "starting_structure": "a calculated one from the Alexandria database"}, "ground_state": {"method": "r²SCAN", "program": "dft", "energy_above_hull_meV_per_atom": 77, "magnetic_order": "none"}, "notes_on_the_results": {"notes": ["By Löwdin's projections, Bi's p orbital along the axis of Vzz holds 0.51 electrons, and the two across it 0.56 each on average. These counts move charge from anions to cations, so they compare only between sites with like neighbours, and to about 0.03 electron. In our tests an imbalance of under 0.2 electron followed the gradient poorly.", "Where the asymmetry is near 1, Vzz's sign and axis say little."]}, "run_times": {"this_property": ["r²SCAN single point with electric field gradients (12 atoms, 252 k-points, 800 eV cutoff): 40 s on 4 vCPUs (Intel Xeon).", "r²SCAN single point (12 atoms, 252 k-points): 29 s on 4 vCPUs (Intel Xeon).", "Together these used 4.6 vCPU-minutes."]}}